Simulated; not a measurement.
{"formula": "Bi2MgMnO6", "space_group": "P2_1/c", "property": "band gap and magnetic moments under pressure", "method": {"name": "r²SCAN+U (U = 1.7 eV on Mn), from cells of slightly less and more volume with the shape and atoms relaxed, at 0 K", "program": "dft", "known_error": "In our tests of r²SCAN on nine mostly stiff crystals without moments, the gap's dE/d ln V was on average 1.0 eV from the measured one and its dE/dP 7 meV per GPa, though a soft crystal's error per GPa can be many times that, and those tests say nothing of a magnet's slopes."}, "notes": ["The slopes leave out spin–orbit coupling, which can change them.", "The remaining notes are on the crystal's structure and ground state.", "In our tests on oxides, the gap in r²SCAN with a U missed measured ones by 0.5 eV on average, and was about as often too wide as too narrow.", "r²SCAN+U can choose the wrong magnetic order, or give one to a crystal that really has none."], "caution": "Some of these results are doubtful; see the notes after them.", "values": {"gap_slope_with_pressure_meV_per_GPa": null, "gap_slope_with_log_volume_eV": null, "least_direct_gap_slope_with_log_volume_eV": null, "log_moment_slope_with_log_volume": 0.44, "hydrostatic_bulk_modulus_GPa": 109}, "structure": {"cell": {"a": 5.365, "b": 5.633, "c": 9.407, "beta": 124.82}, "sites": [["Bi", "4e", 0.2332, 0.0549, 0.7406], ["Mg", "2a", 0, 0, 0], ["Mn", "2d", 0.5, 0, 0.5], ["O", "4e", 0.1726, 0.1884, 0.4667], ["O", "4e", 0.2567, 0.7225, 0.4515], ["O", "4e", 0.3444, 0.0298, 0.2605]], "relaxed_in": "r²SCAN+U (U = 1.7 eV on Mn)", "starting_structure": "a calculated one from the Alexandria database"}, "ground_state": {"method": "r²SCAN+U", "program": "dft", "energy_above_hull_meV_per_atom": 18, "band_gap_eV": 1.59, "band_gap_with_spin_orbit_eV": 1.49, "magnetic_order": "antiferromagnetic"}, "notes_on_the_results": {"notes": ["With 2% less and more volume (steps of 0.02 in ln V), and the shape and atoms relaxed, in the same magnetic order, the pressure changes by +2.78 and −1.58 GPa, which is a bulk modulus of 109 GPa. Each 1% of volume changes a by 0.04%, b by 0.65% and c by 0.29%, and the angles too.", "The r²SCAN+U gap changes by +38 meV when squeezed and by +22 meV when stretched. Those make no single slope. The squeezed side alone gives a dE/d ln V of −1.90 eV and the stretched side 1.09, and neither counts as a result.", "The least direct gap changes by +30 meV when squeezed and by +42 meV when stretched. Those make no single slope. The squeezed side alone gives a dE/d ln V of −1.49 eV and the stretched side 2.09, and neither counts as a result.", "The integral of the spin density's size, which is 0.34 μB per atom, changes by −0.93% when squeezed and by +0.82% when stretched, so d ln m/d ln V is 0.44."]}, "run_times": {"this_property": ["r²SCAN+U relaxation in a fixed cell, 9 runs (20 atoms, 168 k-points, spin-polarised): from 39 s (4 steps) to 2.9 min (6 steps) on 16 vCPUs, summing to 11 min.", "r²SCAN+U single point with band energies, 3 runs (20 atoms, 168 k-points, spin-polarised): from 19 s (bands at 100 k-points) to 74 s (bands at 63 k-points) on 16 vCPUs, summing to 2.2 min.", "Together these used 3.6 vCPU-hours."]}}